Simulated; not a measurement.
{"formula": "BaFePu2N4", "space_group": "Cmcm", "property": "band gap", "method": {"name": "HSE06, without phonons or spin–orbit coupling", "program": "dft"}, "notes": ["HSE06 exaggerates a metal's splitting of the spins, and can make a half-metal of one that really has no such gap, or no moments.", "The calculation keeps the crystal's symmetry, so it could miss a gap that needs orbitals or charges to order, or atoms to pair.", "The remaining notes are on the crystal's structure and ground state.", "A partly filled 5f shell has several states in r²SCAN, and a calculation can end in one that is up to 0.1 eV per atom above the lowest, with another gap and another ranking of the magnetic orders. In our tests, r²SCAN's volumes for metals with moments on plutonium ran from 6% too small to 10% too large.", "The ground state's moments on plutonium are the spins alone, without the orbital moments that spin–orbit coupling brings. The real moments on plutonium, and their order, may be quite different, and in many such metals they vanish.", "DFT can miss strong correlation in the 5f bands of plutonium, so the real states at the Fermi level may be quite different.", "r²SCAN can give a metal moments that are too large, or that the real one lacks, and can choose the wrong order."], "caution": "Some of these results are doubtful; see the notes after them.", "values": {"band_gap_eV": 0.0, "gap_of_one_spin_eV": 2.32}, "structure": {"cell": {"a": 3.525, "b": 12.046, "c": 11.746}, "sites": [["Ba", "4c", 0, 0.0944, 0.25], ["Fe", "4c", 0, 0.827, 0.25], ["Pu", "8f", 0, 0.3676, 0.0522], ["N", "4a", 0, 0, 0], ["N", "4c", 0, 0.4107, 0.25], ["N", "8f", 0, 0.2529, 0.6067]], "relaxed_in": "r²SCAN", "starting_structure": "a calculated one from the Alexandria database"}, "ground_state": {"method": "r²SCAN", "program": "dft", "energy_above_hull_meV_per_atom": 0, "band_gap_eV": 0.0, "band_gap_with_spin_orbit_eV": 0.0, "magnetic_order": "ferrimagnetic"}, "notes_on_the_results": {"notes": ["It is a half-metal in HSE06: the minority spin has a gap of 2.32 eV, with the Fermi level about 1.5 eV above the gap's lower edge.", "HSE06's state is the lower of two that were found with the d or f orbitals filled differently, by 23 meV per atom.", "In r²SCAN it is a half-metal too.", "The remaining notes are on the crystal's structure and ground state.", "Without a U, r²SCAN may turn an insulating nitride with moments into a metal: in our tests HSE06 opened a gap of over 0.3 eV in 12 of 40 such metals."], "on_the_method": {"known_error": "In our tests HSE06 and r²SCAN disagreed on which magnets are half-metals, as on Co₂MnSi and Co₂FeSi, and we have no test of one spin's gap against measurement."}}, "run_times": {"this_property": ["HSE06 single point with band energies (16 atoms, 96 k-points, bands at 7 k-points, spin-polarised): 42 min on 16 vCPUs (AMD EPYC).", "HSE06 single point with band energies (16 atoms, 96 k-points, bands at 7 k-points, spin-polarised): 23 min on 32 vCPUs (AMD EPYC).", "PBEsol+U single point, 2 runs (16 atoms, 12 k-points, spin-polarised): 33 to 99 s each on 4 vCPUs (Intel Xeon).", "PBEsol+U search for the lowest filling of the orbitals (16 atoms, 12 k-points, spin-polarised, light settings): 5.7 min on 4 vCPUs (Intel Xeon).", "Together these used 24 vCPU-hours."]}}